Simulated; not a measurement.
{"series": "dissociative adsorption, as the top layers change (reaction: SiH₂Cl₂(g) → SiH₂Cl* + Cl*; crystal: Ge; face: (001)-2×1; cover of the other sites: none; site: whichever two nearby dimer atoms give the lowest path)", "what_changes": "the top layers", "about": "These values are gathered from the members' own records, and the series may have further members that aren't given here. A pair of members is compared in the methods that have both. The methods disagree on it if two put it in opposite orders, each by more than any stated margin, and it's otherwise too close to tell if one is within that margin. Signs are counted likewise. A percentage is null where the mean size is within the margin. Agreement between methods doesn't show that they're right.", "quantities": [{"quantity": "the adsorption energy, in eV", "methods_and_checks": ["Plane-wave PAW DFT on slabs in the DFT code, with no zero-point terms. A learned potential proposed the structures, r²SCAN+rVV10 converged them, and any other method is a single point on those. This sort of step missed our check against measurements. Against 3 measured activation energies of hydrides' and HCl's sticking on Si(001) and Ge(001), with zero-point terms added and the lowest of our mechanisms for each, r²SCAN+rVV10 was off by 0.33 eV on average (98% of their mean size), and too low in each. On the same structures the error was 0.26 eV (77%) in HSE06-D3(BJ), 0.21 eV (62%) in rev-vdW-DF2, 0.19 eV (57%) in RPBE. An apparent activation energy of sticking is only a rough measure of the saddle's energy from the gas. RPBE has no dispersion term, so can put a state that dispersion binds, as it does a large adsorbed molecule, far too high. The methods' agreement is therefore also counted without it."], "members": [{"member": "the crystal's own, at whichever two nearby dimer atoms give the lowest path (bare Ge and bare Ge)", "r²SCAN+rVV10": -0.53, "HSE06-D3(BJ)": -0.72, "rev-vdW-DF2": -0.44, "RPBE": 0.39}, {"member": "with its top layer of Si, at whichever two nearby dimer atoms give the lowest path (bare Si and bare Si)", "r²SCAN+rVV10": -0.42, "HSE06-D3(BJ)": -0.55, "rev-vdW-DF2": -0.36, "RPBE": 0.16}], "agreement": {"margin": 0.03, "all methods but RPBE": {"on_each_member's_sign": {"agree": 2, "disagree": 0}, "on_each_pair's_order": {"agree": 1, "disagree": 0}}, "all methods": {"on_each_member's_sign": {"agree": 0, "disagree": 2}, "on_each_pair's_order": {"agree": 0, "disagree": 1}}, "HSE06-D3(BJ) against r²SCAN+rVV10": {"on_each_member's_sign": {"agree": 2, "disagree": 0}, "on_each_pair's_order": {"agree": 1, "disagree": 0}, "mean_difference": -0.16, "mean_absolute_difference_as_percent_of_the_mean_size": 33.7, "mean_absolute_difference_in_changes_between_members_as_percent_of_their_mean_size": 54.5}, "rev-vdW-DF2 against r²SCAN+rVV10": {"on_each_member's_sign": {"agree": 2, "disagree": 0}, "on_each_pair's_order": {"agree": 1, "disagree": 0}, "mean_difference": 0.075, "mean_absolute_difference_as_percent_of_the_mean_size": 15.8, "mean_absolute_difference_in_changes_between_members_as_percent_of_their_mean_size": 27.3}, "RPBE against r²SCAN+rVV10": {"on_each_member's_sign": {"agree": 0, "disagree": 2}, "on_each_pair's_order": {"agree": 0, "disagree": 1}, "mean_difference": 0.75, "mean_absolute_difference_as_percent_of_the_mean_size": 157.9, "mean_absolute_difference_in_changes_between_members_as_percent_of_their_mean_size": 309.1}}}, {"quantity": "the reaction energy, in eV", "methods_and_checks": ["Plane-wave PAW DFT on slabs in the DFT code, with no zero-point terms. A learned potential proposed the structures, r²SCAN+rVV10 converged them, and any other method is a single point on those. This sort of step missed our check against measurements. Against 3 measured activation energies of hydrides' and HCl's sticking on Si(001) and Ge(001), with zero-point terms added and the lowest of our mechanisms for each, r²SCAN+rVV10 was off by 0.33 eV on average (98% of their mean size), and too low in each. On the same structures the error was 0.26 eV (77%) in HSE06-D3(BJ), 0.21 eV (62%) in rev-vdW-DF2, 0.19 eV (57%) in RPBE. An apparent activation energy of sticking is only a rough measure of the saddle's energy from the gas. RPBE has no dispersion term, so can put a state that dispersion binds, as it does a large adsorbed molecule, far too high. The methods' agreement is therefore also counted without it."], "members": [{"member": "the crystal's own, at whichever two nearby dimer atoms give the lowest path (bare Ge and bare Ge)", "r²SCAN+rVV10": -1.53, "HSE06-D3(BJ)": -1.7, "rev-vdW-DF2": -1.24, "RPBE": -0.64}, {"member": "with its top layer of Si, at whichever two nearby dimer atoms give the lowest path (bare Si and bare Si)", "r²SCAN+rVV10": -2.4, "HSE06-D3(BJ)": -2.54, "rev-vdW-DF2": -2.13, "RPBE": -1.51}], "agreement": {"margin": 0.03, "all methods but RPBE": {"on_each_member's_sign": {"agree": 2, "disagree": 0}, "on_each_pair's_order": {"agree": 1, "disagree": 0}}, "all methods": {"on_each_member's_sign": {"agree": 2, "disagree": 0}, "on_each_pair's_order": {"agree": 1, "disagree": 0}}, "HSE06-D3(BJ) against r²SCAN+rVV10": {"on_each_member's_sign": {"agree": 2, "disagree": 0}, "on_each_pair's_order": {"agree": 1, "disagree": 0}, "mean_difference": -0.155, "mean_absolute_difference_as_percent_of_the_mean_size": 7.9, "mean_absolute_difference_in_changes_between_members_as_percent_of_their_mean_size": 3.4}, "rev-vdW-DF2 against r²SCAN+rVV10": {"on_each_member's_sign": {"agree": 2, "disagree": 0}, "on_each_pair's_order": {"agree": 1, "disagree": 0}, "mean_difference": 0.28, "mean_absolute_difference_as_percent_of_the_mean_size": 14.2, "mean_absolute_difference_in_changes_between_members_as_percent_of_their_mean_size": 2.3}, "RPBE against r²SCAN+rVV10": {"on_each_member's_sign": {"agree": 2, "disagree": 0}, "on_each_pair's_order": {"agree": 1, "disagree": 0}, "mean_difference": 0.89, "mean_absolute_difference_as_percent_of_the_mean_size": 45.3, "mean_absolute_difference_in_changes_between_members_as_percent_of_their_mean_size": 0.0}}}]}